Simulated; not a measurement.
{"formula": "Sn2P2O7", "space_group": "P-1", "property": "effective masses", "method": {"name": "r²SCAN+rVV10 without spin–orbit coupling or phonons, as the bare bands' conductivity masses, averaged over each edge's carriers at 300 K", "program": "The DFT code and BoltzTraP2 26.3.1", "known_error": "In our tests against HSE06 with spin–orbit coupling, r²SCAN's mean masses were 8% off for the electrons of 12 semiconductors and 13% off for the holes of nine, which were mostly too light."}, "notes": ["A carrier's mass is the harmonic mean over directions.", "The distance to the next band is the least at one k-point, among the states within 0.1 eV of the edge.", "Coordinates of k are in the reciprocal axes of the conventional cell.", "The remaining notes are on the crystal's structure and ground state.", "A crystal with this formula and space group has been made, but this one began from another, predicted structure, and needn't have the same arrangement of atoms.", "The gap in r²SCAN+rVV10 is typically 20 to 30% too narrow, by our tests."], "values": {"electron_mass_mₑ": 0.95, "electron_masses_by_direction_mₑ": {"at 17° from [111]": 0.62, "at 28° from the normal to the bc plane": 1.2, "at 14° from [1−11]": 1.5}, "electron_density_of_states_mass_mₑ": 1.0, "effective_density_of_conduction_states_at_300_K_per_cm3": 2.5e+19, "conduction_bottom_at": "zone-boundary point k = (0, 0.5, −0.5)", "distance_to_the_next_conduction_band_eV": 0.98, "hole_mass_mₑ": 1.3, "hole_masses_by_direction_mₑ": {"at 22° from a": 0.83, "at 26° from [110]": 1.0, "at 15° from [011]": 5.5}, "hole_density_of_states_mass_mₑ": 1.6, "effective_density_of_valence_states_at_300_K_per_cm3": 5.2e+19, "valence_top_at": "zone-boundary point k = (0, 0.5, −0.5)", "distance_to_the_next_valence_band_eV": 0.19}, "structure": {"cell": {"a": 7.007, "b": 7.091, "c": 8.328, "alpha": 98.64, "beta": 106.34, "gamma": 116.31}, "sites": [["Sn", "2i", 0.0472, 0.1941, 0.3351], ["Sn", "2i", 0.3293, 0.62, 0.8733], ["P", "2i", 0.1534, 0.8403, 0.1614], ["P", "2i", 0.4639, 0.6895, 0.3153], ["O", "2i", 0.0403, 0.2945, 0.7819], ["O", "2i", 0.1199, 0.7284, 0.9772], ["O", "2i", 0.1953, 0.0742, 0.1864], ["O", "2i", 0.3035, 0.5249, 0.3796], ["O", "2i", 0.2861, 0.1822, 0.5566], ["O", "2i", 0.3907, 0.8723, 0.2953], ["O", "2i", 0.4447, 0.5843, 0.1306]], "relaxed_in": "r²SCAN+rVV10", "starting_structure": "a calculated one from the Alexandria database"}, "ground_state": {"method": "r²SCAN+rVV10", "program": "dft", "energy_above_hull_meV_per_atom": 9, "magnetic_order": "none"}, "notes_on_the_results": {"notes": ["The remaining notes are on the crystal's structure and ground state.", "The crystal lies 9 meV per atom above another structure of this formula, a measured one (COD 4000542) in space group P-1 too but with its atoms arranged differently."]}, "run_times": {"this_property": ["r²SCAN+rVV10 single point with band energies, 5 runs (22 atoms, 36 k-points): from 15 s (bands at 92 k-points) to 23 s (bands at 320 k-points) on 16 vCPUs (AMD EPYC), summing to 97 s.", "BoltzTraP2, band interpolation and Boltzmann transport (22 atoms, 3 bands, 606 irreducible k-points): 8 s on 4 vCPUs (AMD EPYC).", "Together these used 26 vCPU-minutes."]}}